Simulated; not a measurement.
{"formula": "Ba2PbNpO6", "space_group": "C2/m", "property": "orbital make-up of the electronic states", "method": {"name": "r²SCAN+U (U = 1 eV on Np), with Löwdin's projections of the states", "program": "dft", "known_error": "We haven't tested it with a U on an f shell, and without a U another choice of orbitals often changes a share by 10 to 60% of itself, and typically moves a centre by 0.1 eV, or by 0.3 for an early metal's d and 0.7 for a metal's p."}, "notes": ["The DFT code projects the states on free atoms' orbitals, made orthogonal by Löwdin's method, and our own script averages over energy, so counts and shares are approximate.", "A shell's centre is the mean energy of the middle 80% of its filled states, over all its element's atoms, and its marks are the means around their 10% and 90% points. Its count includes its share of the bonds, so a formally empty shell has one too.", "What a shell has below the lowest energy that is counted, as in the 2s bands of N, O and F, is left out, so its count can be short.", "Energies are from the valence-band top, and states are counted down to −12 eV, or −17 for Ba 5p and Pb 6s. A shell may have gaps between its marks, so its centre is a mean and needn't be a level. Weight in a distant band can pull a mark far out, and the centre too.", "The U lowers the filled states of the shell that it acts on and raises the empty ones, so these figures depend on its size.", "In reality the 5f states of Np are much changed by spin–orbit coupling and by correlation, which are left out, so their figures are only a rough guide.", "The shares of the highest filled and the lowest empty state are means over any states that are degenerate with them. Those within 0.3 eV can differ, since a flatter band nearby can outweigh that state.", "The rest of the states lies in shells that aren't named, such as most elements' outer s, or in no orbital, as between the atoms. Most metals' empty p shells aren't projected on, so their neighbours' counts and shares take in part of that weight.", "The empty d shell of Ba is projected on for the shares, and not for the counts.", "The d shells of Ba and Np are wide enough to take in part of the neighbours' states, so their weight in the filled states can be too high.", "These states are calculated without spin–orbit coupling, which would split Ba 5p and Pb 6p.", "The remaining notes are on the crystal's structure and ground state.", "The ground state's moments on neptunium are the spins alone, without the orbital moments that spin–orbit coupling brings. The real moments on neptunium, and their order, may be quite different, or they may vanish.", "With spin–orbit coupling a gap in r²SCAN+U is usually too narrow, so it needn't be nearer the real one than the gap without.", "r²SCAN+U can choose the wrong magnetic order, or give one to a crystal that really has none."], "caution": "The crystal's structure or ground state is in some doubt; see the notes after the results.", "structure": {"cell": {"a": 10.772, "b": 6.219, "c": 6.346, "beta": 124.97}, "sites": [["Ba", "4i", 0.2484, 0, 0.736], ["Pb", "2a", 0, 0, 0], ["Np", "2d", 0, 0.5, 0.5], ["O", "4i", 0.2772, 0, 0.1819], ["O", "8j", 0.0554, 0.2677, 0.3319]], "relaxed_in": "r²SCAN+U (U = 1 eV on Np)", "starting_structure": "a calculated one from the Alexandria database"}, "values": {"filled_shells": {"Ba 5p": {"electrons_per_atom": 5.9, "centre_eV": -11.63, "lower_mark_eV": -11.8, "upper_mark_eV": -11.0}, "Pb 6s": {"electrons_per_atom": 1.8, "centre_eV": -5.85, "lower_mark_eV": -7.5, "upper_mark_eV": -0.2}, "Pb 6p": {"electrons_per_atom": 1.0, "centre_eV": -3.46, "lower_mark_eV": -5.0, "upper_mark_eV": -1.7}, "Np 6d": {"electrons_per_atom": 1.8, "centre_eV": -3.6, "lower_mark_eV": -5.7, "upper_mark_eV": -2.9}, "Np 5f": {"electrons_per_atom": 3.6, "centre_eV": -1.85, "lower_mark_eV": -3.1, "upper_mark_eV": -0.6}, "O 2p": {"electrons_per_atom": 4.8, "centre_eV": -2.51, "lower_mark_eV": -4.1, "upper_mark_eV": -1.2}}, "shares_within_0.3_eV_of_the_valence_band_top_percent": {"O 2p": 52, "Pb 6s": 19, "Np 5f": 19, "Np 6d": 1, "Ba 5d": 1, "the rest": 8}, "shares_within_0.3_eV_of_the_conduction_band_bottom_percent": {"Np 5f": 83, "O 2p": 10, "Pb 6p": 3, "Ba 5d": 2, "the rest": 2}, "shares_of_the_highest_filled_state_percent": {"O 2p": 44, "Np 5f": 30, "Pb 6s": 17, "Ba 5d": 2, "the rest": 7}, "shares_of_the_lowest_empty_state_percent": {"Np 5f": 85, "Pb 6p": 7, "Ba 5d": 4, "O 2p": 3, "the rest": 1}}, "ground_state": {"method": "r²SCAN+U", "program": "dft", "energy_above_hull_meV_per_atom": 25, "magnetic_order": "antiferromagnetic"}, "notes_on_the_results": {"notes": ["The highest energy at which Ba 5p holds most of the states is −11.39 eV, and the next band begins 3.75 eV above that.", "The remaining notes are on the crystal's structure and ground state.", "The electrons with a U may settle in several states, and this is the lowest that a search found in this cell."]}, "run_times": {"this_property": ["r²SCAN+U single point with density of states, 2 runs (20 atoms, 75 k-points, 726-point k-mesh for the density of states, spin-polarised): 3.3 to 3.7 min each on 16 vCPUs (Intel Xeon).", "Of these, the runs added for the analysis of the shells (methods run: r²SCAN+U) used 53 vCPU-minutes.", "Of these, the runs added for the analysis of the band edges (methods run: r²SCAN+U) used 60 vCPU-minutes.", "A calculation may also rest on runs that weren't added for it."]}}